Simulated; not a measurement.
{"formula": "SnBiSb2", "space_group": "R-3m", "property": "plasma frequency and Fermi velocity", "method": {"name": "r²SCAN+rVV10", "program": "The DFT code and BoltzTraP2 26.3.1", "known_error": "In our tests on 28 metals, its plasma frequencies missed the measured ones by 13% in the median and were mostly too high, most of all in the magnets Fe and FeSn, at 1.7 and 2.6 times the measured."}, "notes": ["BoltzTraP2 interpolated the bands from 3818 irreducible k-points. The sums over the Fermi surface are at 300 K, without spin–orbit coupling. The plasma frequency is Drude's, unscreened. All electrons are taken to have one mean free path λ, which isn't calculated. Correlations that make electrons heavier are left out."], "values": {"plasma_frequency_eV": 8.41, "rms_fermi_velocity_1e5_m_per_s": 13.3, "resistivity_times_mean_free_path_1e-16_ohm_m2": 9.64, "lowest_plasma_frequency_eV": 8.27, "highest_plasma_frequency_eV": 8.67, "resistivity_times_mean_free_path_along_best_axis_1e-16_ohm_m2": 9.15, "resistivity_times_mean_free_path_along_worst_axis_1e-16_ohm_m2": 9.9}, "structure": {"cell": {"a": 4.387, "c": 21.551}, "sites": [["Sn", "3a", 0, 0, 0], ["Bi", "3b", 0, 0, 0.5], ["Sb", "6c", 0, 0, 0.2538]], "relaxed_in": "r²SCAN+rVV10", "starting_structure": "a calculated one from the Alexandria database"}, "ground_state": {"method": "r²SCAN+rVV10", "program": "dft", "energy_above_hull_meV_per_atom": 33, "magnetic_order": "none"}, "notes_on_the_results": {"notes": ["The plasma frequency is 8.27 eV in the ab plane and 8.67 along c, with a root mean square of 8.41. On their own k-mesh, these sums have 0.46 states per eV and atom at the Fermi level.", "The resistivity times λ is 9.90 × 10⁻¹⁶ Ω m² in the ab plane and 9.15 along c, with a harmonic mean of 9.64."]}, "run_times": {"this_property": ["r²SCAN+rVV10 single point with band energies, 2 runs (4 atoms, 392 k-points): 11 s (bands at 88 k-points) and 18 s (bands at 169 k-points) on 4 vCPUs.", "r²SCAN+rVV10 single point with band energies, 8 runs (4 atoms, 392 k-points): from 7 s (bands at 320 k-points) to 17 s (bands at 1,909 k-points) on 16 vCPUs (AMD EPYC), summing to 89 s.", "BoltzTraP2, band interpolation and Boltzmann transport, 4 runs (4 atoms, 4 bands): from 10 s (88 irreducible k-points) to 17 s (1,248 irreducible k-points) on 4 vCPUs (AMD EPYC), summing to 48 s.", "BoltzTraP2, band interpolation and Boltzmann transport (4 atoms, 4 bands, 3,818 irreducible k-points): 74 s on 32 vCPUs (AMD EPYC).", "Together these used 68 vCPU-minutes."]}}